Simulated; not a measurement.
{"formula": "Sr2CoRu3Si4", "space_group": "P-4m2", "property": "Mössbauer parameters", "of": {"nucleus": "99Ru"}, "method": {"name": "r²SCAN", "program": "dft", "known_error": "In our tests its isomer shifts missed 11 measured ones by 0.06 mm/s on average, of a range of 1.9."}, "notes": ["The parameters are for atoms at rest. Velocities are for the γ ray of 89.4 keV. The coupling is eQVzz, for the excited level's tabulated quadrupole moment Q of +231 mb (Stone, IAEA, INDC(NDS)-0833, 2021). A site's number counts its element's sites in the structure's order.", "The isomer shift is against Ru metal, from the density at the nucleus by a straight line that is fitted to the measured shifts of 11 sites. Four of those are complex ions, which we calculated in salts of our own choice. We haven't compared this nucleus's calculated couplings with measured ones.", "The remaining notes are on the crystal's structure and ground state.", "r²SCAN puts the magnetic metals Cr, Fe and Co too low in energy beside many of their compounds, so one that has been made can seem unstable, most of all where that element is among its competing phases."], "structure": {"cell": {"a": 4.159, "c": 10.339}, "sites": [["Sr", "2g", 0, 0.5, 0.2485], ["Co", "1a", 0, 0, 0], ["Ru", "1b", 0.5, 0.5, 0], ["Ru", "1c", 0.5, 0.5, 0.5], ["Ru", "1d", 0, 0, 0.5], ["Si", "2g", 0, 0.5, 0.605], ["Si", "2g", 0, 0.5, 0.8971]], "relaxed_in": "r²SCAN", "starting_structure": "a calculated one, made by putting other elements into a structure from the Materials Project or the Crystallography Open Database and relaxing it with the learned potential PET-OMat"}, "values": {"sites": {"Ru1": {"isomer_shift_mm_per_s": -0.25, "quadrupole_coupling_mm_per_s": 0.21, "Vzz_1e21_V_per_m2": 2.7, "asymmetry": 0, "Vzz_axis": "along c"}, "Ru2": {"isomer_shift_mm_per_s": -0.3, "quadrupole_coupling_mm_per_s": 0.74, "Vzz_1e21_V_per_m2": 9.57, "asymmetry": 0, "Vzz_axis": "along c"}, "Ru3": {"isomer_shift_mm_per_s": -0.3, "quadrupole_coupling_mm_per_s": 0.76, "Vzz_1e21_V_per_m2": 9.78, "asymmetry": 0, "Vzz_axis": "along c"}}, "mean_isomer_shift_mm_per_s": -0.28}, "ground_state": {"method": "r²SCAN", "program": "dft", "energy_above_hull_meV_per_atom": 34, "magnetic_order": "none"}, "notes_on_the_results": {"notes": ["By Löwdin's projections, Ru1's d orbitals hold 7.57 electrons, and dxy + dx²−y² − (dxz + dyz)/2 − dz² is −0.26, with z along the axis of Vzz; Ru2's d orbitals hold 7.57 electrons, and dxy + dx²−y² − (dxz + dyz)/2 − dz² is −0.18, with z along the axis of Vzz; Ru3's d orbitals hold 7.57 electrons, and dxy + dx²−y² − (dxz + dyz)/2 − dz² is −0.18, with z along the axis of Vzz. These counts move charge from anions to cations, so they compare only between sites with like neighbours, and to about 0.03 electron. A positive imbalance makes Vzz more positive, but uneven p orbitals, which aren't counted, often outweigh it."]}, "run_times": {"this_property": ["r²SCAN single point with electric field gradients (10 atoms, 2,250 k-points): 28 s on 16 vCPUs (AMD EPYC).", "r²SCAN single point with electric field gradients (10 atoms, 1,014 k-points): 40 s on 4 vCPUs (AMD EPYC).", "r²SCAN single point (10 atoms, 486 k-points): 33 s on 4 vCPUs (AMD EPYC).", "Together these used 12 vCPU-minutes."]}}